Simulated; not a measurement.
{"series": "A molecule breaks one of a surface atom's bonds (the etchant: X₂; the proton's relay: none; the surface: Si(100)-(2×1), with one X on each dimer atom; the site: 1; the bond: to *GeX (a dimer bond); the atom's end groups: X; the atom's bonds to the solid: 3; the atom's replaced neighbours: 3 Ge)", "what_changes": "the halogen X", "about": "These values are gathered from the members' own records, and the series may have further members that aren't given here. A pair of members is compared in the methods that have both. The methods disagree on it if two put it in opposite orders, each by more than any stated margin, and it's otherwise too close to tell if one is within that margin. Signs are counted likewise. A percentage is null where the mean size is within the margin. Agreement between methods doesn't show that they're right.", "quantities": [{"quantity": "the reaction energy, in eV", "methods_and_checks": ["Plane-wave PAW DFT on slabs in the DFT code, with no zero-point terms. A learned potential proposed the structures, r²SCAN+rVV10 converged them, and any other method is a single point on those. Where 17 saddles from the same search were set against experiments, mostly for small molecules on silicon and metals, r²SCAN+rVV10's energy from the gas was off by 0.38 eV on average (70% of their mean size), and too low in 16. Against seven measured activation energies of eliminations from silanes, halodisilanes and germanes in the gas, r²SCAN+rVV10 with zero-point terms was off by 0.18 eV on average (8%), and missed our mark on the changes between like reactions (0.28 eV off, or about 100% of their mean size). On those molecules ωB97M-V (7%) and CCSD(T) (5%) met our marks. The highest step of one atom's removal didn't predict the measured activation energies of eight whole etches of Si and SiO₂, and missed our mark. Three of those, all by halogens or their atoms, had a stage for which no path to a stable product was found, and the other five were off by 0.8 eV on average (about 80%). RPBE has no dispersion term, so can put a state that dispersion binds, as it does a large adsorbed molecule, far too high. The methods' agreement is therefore also counted without it."], "members": [{"member": "F", "note": "Its own record lists a doubt. A search for the etchant's first reaction there has a record of its own.", "r²SCAN+rVV10": -7.68, "HSE06-D3(BJ)": -7.37, "rev-vdW-DF2": -7.17, "RPBE": -6.45, "ωB97M-V": -7.75}, {"member": "Cl", "note": "Its own record lists a doubt. A search for the etchant's first reaction there has a record of its own. It's to the lowest product found. The first search's product gives -1.40 eV in r²SCAN+rVV10. In the lowest product Cl82 bridges Si49 and Ge52, which the equation doesn't show. r²SCAN+rVV10 chose that product, and in ωB97M-V the record's other one is lower. In the lowest product one of the etchant's atoms bridges two others.", "r²SCAN+rVV10": -1.47, "HSE06-D3(BJ)": -1.34, "rev-vdW-DF2": -1.33, "RPBE": 0.01, "ωB97M-V": -1.45}], "agreement": {"margin": 0.03, "all methods but RPBE": {"on_each_member's_sign": {"agree": 2, "disagree": 0}, "on_each_pair's_order": {"agree": 1, "disagree": 0}}, "all methods": {"on_each_member's_sign": {"agree": 1, "disagree": 0, "too_close_to_tell": 1}, "on_each_pair's_order": {"agree": 1, "disagree": 0}}, "HSE06-D3(BJ) against r²SCAN+rVV10": {"on_each_member's_sign": {"agree": 2, "disagree": 0}, "on_each_pair's_order": {"agree": 1, "disagree": 0}, "mean_difference": 0.22, "mean_absolute_difference_as_percent_of_the_mean_size": 4.8, "mean_absolute_difference_in_changes_between_members_as_percent_of_their_mean_size": 2.9}, "rev-vdW-DF2 against r²SCAN+rVV10": {"on_each_member's_sign": {"agree": 2, "disagree": 0}, "on_each_pair's_order": {"agree": 1, "disagree": 0}, "mean_difference": 0.325, "mean_absolute_difference_as_percent_of_the_mean_size": 7.1, "mean_absolute_difference_in_changes_between_members_as_percent_of_their_mean_size": 6.0}, "ωB97M-V against r²SCAN+rVV10": {"on_each_member's_sign": {"agree": 2, "disagree": 0}, "on_each_pair's_order": {"agree": 1, "disagree": 0}, "mean_difference": -0.025, "mean_absolute_difference_as_percent_of_the_mean_size": 1.0, "mean_absolute_difference_in_changes_between_members_as_percent_of_their_mean_size": 1.4}, "RPBE against r²SCAN+rVV10": {"on_each_member's_sign": {"agree": 1, "disagree": 0, "too_close_to_tell": 1}, "on_each_pair's_order": {"agree": 1, "disagree": 0}, "mean_difference": 1.35, "mean_absolute_difference_as_percent_of_the_mean_size": 29.6, "mean_absolute_difference_in_changes_between_members_as_percent_of_their_mean_size": 4.0}}}]}